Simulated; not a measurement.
{"material": "amorphous Ho₀.₉Hf₀.₁O₁.₅₅ on GaN", "family": "amorphous insulators on GaN and silicon carbide", "design": {"channel": "GaN", "host": "Ho", "guest": "Hf", "share": 0.1, "nitrogen": 0}, "what": "one periodic stack of amorphous Ho₀.₉Hf₀.₁O₁.₅₅ and GaN(0001), with two interfaces", "formula": "Ga120Hf4Ho36H18N120O71", "method": "Quenched from the melt with the learned potential PET-MAD, and partly relaxed in r²SCAN (our DFT code) with the channel's inner planes held. The barriers use this stack's line-up, HSE06 edges for the channel, and dielectric-dependent PBE0 edges for the vibrating glass. The channel is two mirrored halves, whose backs are capped with hydrogen and face each other across a gap.", "check_against_measurements": {"summary": "Barriers for holes were compared with 18 photoemission values from three groups, mostly of simple oxides on GaN. A change of insulator within one group's values was 0.63 eV off, against 1.03 eV for predicting no change, but among the metal oxides alone it was hardly better than predicting no change. Barriers for electrons failed the same check (1.6 eV off, no better than no change), and oxynitrides, the interface's own dipole and the other properties are unchecked.", "properties": {"barrier for holes": {"bar": "missed, with an error in a change of 0.63 eV, where 0.5 was allowed and predicting no change gives 1.03", "least_change_taken_as_resolved": "0.65 eV"}}, "failed": {"barrier for electrons": "an error in a change of 1.63 eV, against a bar of 0.50 and 1.60 for predicting no change"}}, "known_limit": "Against 12 measured cases on GaN and SiC, ten of this method's conduction edges were within about 0.8 eV, as often high as low. MgO's was about 3 eV too low, and that of an oxide of Al and Ti 1.5 eV too high. So a change in the barrier for electrons between insulators was no better than predicting none. Where our DFT code holds a lanthanide's 4f shell in the core, it uses pslibrary's PAW files with an added f projector. That projector was set by agreement with VASP, so a repeat in VASP isn't wholly independent.", "caveats": ["The learned potential treated Ho as Y. DFT has Ho with its 4f shell in the core, so the edges leave out any 4f levels.", "By our own rule, a cell is partly crystallised if its cations' strongest Bragg peak is over half a perfect crystal's. Glassy ones have 0.15 to 0.4 of it, and some lie between.", "The hybrid's gaps of these glasses can miss those of real films by about 2 eV either way. Silica's is 9.9 eV against a measured 8.9 (Afanas'ev and Stesmans, 2000), and MgO's barriers on GaN are 2.3 eV for holes and 0.1 for electrons, against a measured 1.2 and 2.8 (Supardan and colleagues, 2019)."], "quench_ps": 13.8, "partly_crystallised": false, "strongest_bragg_peak_of_the_cations": 0.451, "barriers_ev": {"electrons": 1.393, "holes": 1.013}, "r2scan_gap_at_one_k_point_ev": 2.262, "largest_force_left_ev_angstrom": 0.328, "structure_from_learned_potential": {"lattice_angstrom": [[9.567, 5.524, 0.0], [-9.567, 5.524, 0.0], [0.0, 0.0, 45.568]], "sites_fractional": [["Ga", 0.996, 0.4993, 0.6168], ["Ga", 0.1624, 0.8365, 0.6169], ["Ga", 0.9925, 0.0006, 0.617], ["Ga", 0.1618, 0.3294, 0.6145], ["Ga", 0.3307, 0.6655, 0.6068], ["Ga", 0.328, 0.1646, 0.6148], ["Ga", 0.4961, 0.4964, 0.6145], ["Ga", 0.6604, 0.8291, 0.6174], ["Ga", 0.4924, 0.9992, 0.6169], ["Ga", 0.6644, 0.3366, 0.6154], ["Ga", 0.8273, 0.6657, 0.6172], ["Ga", 0.827, 0.1648, 0.6152], ["N", 0.1631, 0.6677, 0.6023], ["N", 0.3278, 0.9973, 0.6013], ["N", 0.16, 0.1629, 0.601], ["N", 0.3293, 0.4979, 0.6004], ["N", 0.4972, 0.8345, 0.6017], ["N", 0.496, 0.331, 0.6008], ["N", 0.6621, 0.6651, 0.6017], ["N", 0.8247, 0.9966, 0.6017], ["N", 0.6601, 0.1653, 0.6019], ["N", 0.8336, 0.5033, 0.6018], ["N", 0.9947, 0.8327, 0.6027], ["N", 0.9956, 0.3334, 0.6018], ["Ga", 0.1638, 0.6669, 0.5581], ["Ga", 0.3328, 0.9996, 0.5588], ["Ga", 0.1655, 0.1652, 0.5586], ["Ga", 0.3331, 0.4978, 0.5573], ["Ga", 0.5028, 0.8363, 0.5582], ["Ga", 0.4998, 0.3326, 0.5585], ["Ga", 0.667, 0.667, 0.559], ["Ga", 0.8328, 0.9997, 0.5591], ["Ga", 0.6658, 0.1667, 0.5591], ["Ga", 0.8333, 0.5008, 0.5591], ["Ga", 0.999, 0.8334, 0.5596], ["Ga", 0.999, 0.3332, 0.5589], ["N", 0.0, 0.5, 0.5447], ["N", 0.1667, 0.8333, 0.5447], ["N", 0.0, 0.0, 0.5447], ["N", 0.1667, 0.3333, 0.5447], ["N", 0.3333, 0.6667, 0.5447], ["N", 0.3333, 0.1667, 0.5447], ["N", 0.5, 0.5, 0.5447], ["N", 0.6667, 0.8333, 0.5447], ["N", 0.5, 0.0, 0.5447], ["N", 0.6667, 0.3333, 0.5447], ["N", 0.8333, 0.6667, 0.5447], ["N", 0.8333, 0.1667, 0.5447], ["Ga", 0.0, 0.5, 0.5017], ["Ga", 0.1667, 0.8333, 0.5017], ["Ga", 0.0, 0.0, 0.5017], ["Ga", 0.1667, 0.3333, 0.5017], ["Ga", 0.3333, 0.6667, 0.5017], ["Ga", 0.3333, 0.1667, 0.5017], ["Ga", 0.5, 0.5, 0.5017], ["Ga", 0.6667, 0.8333, 0.5017], ["Ga", 0.5, 0.0, 0.5017], ["Ga", 0.6667, 0.3333, 0.5017], ["Ga", 0.8333, 0.6667, 0.5017], ["Ga", 0.8333, 0.1667, 0.5017], ["N", 0.1667, 0.6667, 0.4877], ["N", 0.3333, 1.0, 0.4877], ["N", 0.1667, 0.1667, 0.4877], ["N", 0.3333, 0.5, 0.4877], ["N", 0.5, 0.8333, 0.4877], ["N", 0.5, 0.3333, 0.4877], ["N", 0.6667, 0.6667, 0.4877], ["N", 0.8333, 1.0, 0.4877], ["N", 0.6667, 0.1667, 0.4877], ["N", 0.8333, 0.5, 0.4877], ["N", 0.0, 0.8333, 0.4877], ["N", 1.0, 0.3333, 0.4877], ["Ga", 0.1667, 0.6667, 0.4447], ["Ga", 0.3333, 1.0, 0.4447], ["Ga", 0.1667, 0.1667, 0.4447], ["Ga", 0.3333, 0.5, 0.4447], ["Ga", 0.5, 0.8333, 0.4447], ["Ga", 0.5, 0.3333, 0.4447], ["Ga", 0.6667, 0.6667, 0.4447], ["Ga", 0.8333, 1.0, 0.4447], ["Ga", 0.6667, 0.1667, 0.4447], ["Ga", 0.8333, 0.5, 0.4447], ["Ga", 0.0, 0.8333, 0.4447], ["Ga", 1.0, 0.3333, 0.4447], ["N", 0.0, 0.5, 0.4307], ["N", 0.1667, 0.8333, 0.4307], ["N", 0.0, 0.0, 0.4307], ["N", 0.1667, 0.3333, 0.4307], ["N", 0.3333, 0.6667, 0.4307], ["N", 0.3333, 0.1667, 0.4307], ["N", 0.5, 0.5, 0.4307], ["N", 0.6667, 0.8333, 0.4307], ["N", 0.5, 0.0, 0.4307], ["N", 0.6667, 0.3333, 0.4307], ["N", 0.8333, 0.6667, 0.4307], ["N", 0.8333, 0.1667, 0.4307], ["Ga", 0.0, 0.5, 0.3877], ["Ga", 0.1667, 0.8333, 0.3877], ["Ga", 0.0, 0.0, 0.3877], ["Ga", 0.1667, 0.3333, 0.3877], ["Ga", 0.3333, 0.6667, 0.3877], ["Ga", 0.3333, 0.1667, 0.3877], ["Ga", 0.5, 0.5, 0.3877], ["Ga", 0.6667, 0.8333, 0.3877], ["Ga", 0.5, 0.0, 0.3877], ["Ga", 0.6667, 0.3333, 0.3877], ["Ga", 0.8333, 0.6667, 0.3877], ["Ga", 0.8333, 0.1667, 0.3877], ["N", 0.1667, 0.6667, 0.3737], ["N", 0.3333, 1.0, 0.3737], ["N", 0.1667, 0.1667, 0.3737], ["N", 0.3333, 0.5, 0.3737], ["N", 0.5, 0.8333, 0.3737], ["N", 0.5, 0.3333, 0.3737], ["N", 0.6667, 0.6667, 0.3737], ["N", 0.8333, 1.0, 0.3737], ["N", 0.6667, 0.1667, 0.3737], ["N", 0.8333, 0.5, 0.3737], ["N", 0.0, 0.8333, 0.3737], ["N", 1.0, 0.3333, 0.3737], ["H", 0.3333, 1.0, 0.3513], ["H", 0.1667, 0.1667, 0.3513], ["H", 0.3333, 0.5, 0.3513], ["H", 0.5, 0.8333, 0.3513], ["H", 0.6667, 0.6667, 0.3513], ["H", 0.6667, 0.1667, 0.3513], ["H", 0.8333, 0.5, 0.3513], ["H", 0.0, 0.8333, 0.3513], ["H", 1.0, 0.3333, 0.3513], ["Ga", 0.0016, 0.4961, 0.9986], ["Ga", 0.1652, 0.8255, 0.9986], ["Ga", 0.0063, 0.001, 0.9995], ["Ga", 0.1731, 0.3335, 0.9991], ["Ga", 0.3347, 0.6644, 0.0004], ["Ga", 0.3368, 0.1672, 0.0001], ["Ga", 0.5044, 0.502, 0.9987], ["Ga", 0.6758, 0.8352, 0.9992], ["Ga", 0.5015, 0.9972, 0.0085], ["Ga", 0.6678, 0.3299, 0.998], ["Ga", 0.8356, 0.6627, 0.001], ["Ga", 0.8399, 0.165, 0.9997], ["N", 0.1674, 0.6629, 0.0141], ["N", 0.3329, 0.9962, 0.014], ["N", 0.171, 0.1662, 0.0144], ["N", 0.3375, 0.4999, 0.0141], ["N", 0.5055, 0.8317, 0.0142], ["N", 0.5046, 0.3343, 0.0133], ["N", 0.6695, 0.6666, 0.0141], ["N", 0.8383, 0.9996, 0.0143], ["N", 0.6703, 0.165, 0.0139], ["N", 0.834, 0.4941, 0.0138], ["N", 0.0037, 0.8322, 0.0138], ["N", 0.0046, 0.3323, 0.0135], ["Ga", 0.1662, 0.6659, 0.0566], ["Ga", 0.3308, 0.9994, 0.0576], ["Ga", 0.1667, 0.1669, 0.0568], ["Ga", 0.3338, 0.4992, 0.0567], ["Ga", 0.5008, 0.8308, 0.0578], ["Ga", 0.5012, 0.3343, 0.0564], ["Ga", 0.6668, 0.6663, 0.0567], ["Ga", 0.8343, 0.9999, 0.0568], ["Ga", 0.6696, 0.1692, 0.0576], ["Ga", 0.8339, 0.4992, 0.0565], ["Ga", 0.0004, 0.8335, 0.0566], ["Ga", 0.0014, 0.3339, 0.0564], ["N", 0.0, 0.5, 0.071], ["N", 0.1667, 0.8333, 0.071], ["N", 0.0, 0.0, 0.071], ["N", 0.1667, 0.3333, 0.071], ["N", 0.3333, 0.6667, 0.071], ["N", 0.3333, 0.1667, 0.071], ["N", 0.5, 0.5, 0.071], ["N", 0.6667, 0.8333, 0.071], ["N", 0.5, 0.0, 0.071], ["N", 0.6667, 0.3333, 0.071], ["N", 0.8333, 0.6667, 0.071], ["N", 0.8333, 0.1667, 0.071], ["Ga", 0.0, 0.5, 0.114], ["Ga", 0.1667, 0.8333, 0.114], ["Ga", 0.0, 0.0, 0.114], ["Ga", 0.1667, 0.3333, 0.114], ["Ga", 0.3333, 0.6667, 0.114], ["Ga", 0.3333, 0.1667, 0.114], ["Ga", 0.5, 0.5, 0.114], ["Ga", 0.6667, 0.8333, 0.114], ["Ga", 0.5, 0.0, 0.114], ["Ga", 0.6667, 0.3333, 0.114], ["Ga", 0.8333, 0.6667, 0.114], ["Ga", 0.8333, 0.1667, 0.114], ["N", 0.1667, 0.6667, 0.128], ["N", 0.3333, 1.0, 0.128], ["N", 0.1667, 0.1667, 0.128], ["N", 0.3333, 0.5, 0.128], ["N", 0.5, 0.8333, 0.128], ["N", 0.5, 0.3333, 0.128], ["N", 0.6667, 0.6667, 0.128], ["N", 0.8333, 1.0, 0.128], ["N", 0.6667, 0.1667, 0.128], ["N", 0.8333, 0.5, 0.128], ["N", 0.0, 0.8333, 0.128], ["N", 1.0, 0.3333, 0.128], ["Ga", 0.1667, 0.6667, 0.171], ["Ga", 0.3333, 1.0, 0.171], ["Ga", 0.1667, 0.1667, 0.171], ["Ga", 0.3333, 0.5, 0.171], ["Ga", 0.5, 0.8333, 0.171], ["Ga", 0.5, 0.3333, 0.171], ["Ga", 0.6667, 0.6667, 0.171], ["Ga", 0.8333, 1.0, 0.171], ["Ga", 0.6667, 0.1667, 0.171], ["Ga", 0.8333, 0.5, 0.171], ["Ga", 0.0, 0.8333, 0.171], ["Ga", 1.0, 0.3333, 0.171], ["N", 0.0, 0.5, 0.185], ["N", 0.1667, 0.8333, 0.185], ["N", 0.0, 0.0, 0.185], ["N", 0.1667, 0.3333, 0.185], ["N", 0.3333, 0.6667, 0.185], ["N", 0.3333, 0.1667, 0.185], ["N", 0.5, 0.5, 0.185], ["N", 0.6667, 0.8333, 0.185], ["N", 0.5, 0.0, 0.185], ["N", 0.6667, 0.3333, 0.185], ["N", 0.8333, 0.6667, 0.185], ["N", 0.8333, 0.1667, 0.185], ["Ga", 0.0, 0.5, 0.228], ["Ga", 0.1667, 0.8333, 0.228], ["Ga", 0.0, 0.0, 0.228], ["Ga", 0.1667, 0.3333, 0.228], ["Ga", 0.3333, 0.6667, 0.228], ["Ga", 0.3333, 0.1667, 0.228], ["Ga", 0.5, 0.5, 0.228], ["Ga", 0.6667, 0.8333, 0.228], ["Ga", 0.5, 0.0, 0.228], ["Ga", 0.6667, 0.3333, 0.228], ["Ga", 0.8333, 0.6667, 0.228], ["Ga", 0.8333, 0.1667, 0.228], ["N", 0.1667, 0.6667, 0.242], ["N", 0.3333, 1.0, 0.242], ["N", 0.1667, 0.1667, 0.242], ["N", 0.3333, 0.5, 0.242], ["N", 0.5, 0.8333, 0.242], ["N", 0.5, 0.3333, 0.242], ["N", 0.6667, 0.6667, 0.242], ["N", 0.8333, 1.0, 0.242], ["N", 0.6667, 0.1667, 0.242], ["N", 0.8333, 0.5, 0.242], ["N", 0.0, 0.8333, 0.242], ["N", 1.0, 0.3333, 0.242], ["H", 0.3333, 1.0, 0.2644], ["H", 0.1667, 0.1667, 0.2644], ["H", 0.3333, 0.5, 0.2644], ["H", 0.5, 0.8333, 0.2644], ["H", 0.6667, 0.6667, 0.2644], ["H", 0.6667, 0.1667, 0.2644], ["H", 0.8333, 0.5, 0.2644], ["H", 0.0, 0.8333, 0.2644], ["H", 1.0, 0.3333, 0.2644], ["Ho", 0.298, 0.9924, 0.9302], ["Ho", 0.5287, 0.2597, 0.8736], ["O", 0.5975, 0.0253, 0.7845], ["O", 0.0164, 0.5136, 0.6575], ["Ho", 0.5087, 0.6835, 0.9335], ["O", 0.3198, 0.1598, 0.6546], ["O", 0.4908, 0.2017, 0.7084], ["O", 0.3526, 0.6605, 0.8987], ["Ho", 0.8308, 0.4941, 0.9324], ["Ho", 0.327, 0.3231, 0.6812], ["Ho", 0.1104, 0.3001, 0.8057], ["O", 0.4656, 0.2416, 0.7865], ["Ho", 0.5028, 0.7422, 0.8097], ["Hf", 0.0112, 0.7201, 0.8711], ["Ho", 0.6156, 0.6328, 0.686], ["O", 0.6609, 0.0385, 0.7171], ["O", 0.7486, 0.3464, 0.7633], ["O", 0.9782, 0.5727, 0.8408], ["Ho", 0.7896, 0.9888, 0.6845], ["O", 0.1733, 0.9934, 0.784], ["O", 0.2141, 0.2857, 0.7649], ["O", 0.6863, 0.8374, 0.9586], ["O", 0.0052, 0.5411, 0.8981], ["O", 0.1197, 0.4421, 0.8412], ["Ho", 0.2995, 0.5007, 0.7493], ["O", 0.1978, 0.8183, 0.8951], ["O", 0.9998, 0.6634, 0.7894], ["O", 0.3204, 0.7266, 0.8356], ["O", 0.1913, 0.5046, 0.7076], ["O", 0.487, 0.9921, 0.9152], ["O", 0.3477, 0.1629, 0.9601], ["O", 0.8424, 0.7402, 0.8472], ["Ho", 0.3222, 0.0175, 0.6871], ["O", 0.9649, 0.9932, 0.6568], ["O", 0.7209, 0.3174, 0.8964], ["O", 0.0221, 0.6858, 0.7092], ["O", 0.8228, 0.1679, 0.6558], ["O", 0.9851, 0.9937, 0.9], ["O", 0.3482, 0.6799, 0.9607], ["Ho", 0.7186, 0.7228, 0.7548], ["O", 0.8157, 0.2566, 0.8252], ["Ho", 0.82, 0.2142, 0.7458], ["Ho", 0.5686, 0.3568, 0.7446], ["Ho", 0.3043, 0.4873, 0.8671], ["O", 0.185, 0.3052, 0.8975], ["O", 0.331, 0.1568, 0.8988], ["O", 0.4364, 0.4591, 0.7184], ["Ho", 0.1167, 0.8082, 0.7531], ["O", 0.1866, 0.3273, 0.959], ["O", 0.5015, 0.5108, 0.9582], ["Ho", 0.41, 0.8737, 0.872], ["Ho", 0.7968, 0.4637, 0.8032], ["O", 0.3098, 0.85, 0.7173], ["O", 0.3578, 0.5262, 0.7973], ["Ho", 0.0649, 0.0839, 0.7482], ["O", 0.1007, 0.4713, 0.7802], ["O", 0.1483, 0.0011, 0.7142], ["O", 0.7322, 0.8558, 0.7972], ["Ho", 0.1798, 0.6481, 0.9305], ["Ho", 0.4845, 0.8953, 0.7459], ["Hf", 0.668, 0.6093, 0.8704], ["Ho", 0.8355, 0.5093, 0.6876], ["O", 0.5078, 0.4556, 0.8949], ["O", 0.6743, 0.309, 0.9579], ["O", 0.966, 0.1605, 0.7148], ["O", 0.9173, 0.1385, 0.7788], ["O", 0.788, 0.8229, 0.7089], ["O", 0.8133, 0.664, 0.6581], ["Ho", 0.3562, 0.3282, 0.932], ["O", 0.0088, 0.0059, 0.9592], ["O", 0.8461, 0.6582, 0.8998], ["O", 0.0022, 0.4994, 0.9582], ["O", 0.1595, 0.8363, 0.6577], ["O", 0.172, 0.3331, 0.6542], ["Ho", 0.1592, 0.1098, 0.8679], ["O", 0.654, 0.5345, 0.7814], ["O", 0.834, 0.6541, 0.9609], ["O", 0.6278, 0.9365, 0.8448], ["Ho", 0.6444, 0.1777, 0.6804], ["O", 0.114, 0.9043, 0.8464], ["Ho", 0.1882, 0.6785, 0.6867], ["O", 0.8423, 0.1597, 0.9596], ["Ho", 0.8059, 0.9659, 0.8733], ["O", 0.2763, 0.2893, 0.838], ["O", 0.9368, 0.8531, 0.7607], ["O", 0.4376, 0.066, 0.8488], ["Ho", 0.9185, 0.3601, 0.8677], ["O", 0.1749, 0.8168, 0.9584], ["Ho", 0.0169, 0.3309, 0.683], ["Ho", 0.8575, 0.8237, 0.9345], ["O", 0.8365, 0.3291, 0.7054], ["O", 0.679, 0.7699, 0.8978], ["Ho", 0.9813, 0.8458, 0.6851], ["O", 0.7101, 0.5499, 0.7179], ["O", 0.6412, 0.4368, 0.8426], ["O", 0.9533, 0.0683, 0.8353], ["O", 0.5211, 0.6095, 0.8444], ["Hf", 0.7593, 0.0593, 0.8104], ["Ho", 0.6906, 0.1544, 0.9293], ["Ho", 0.9608, 0.8793, 0.8103], ["O", 0.684, 0.3569, 0.6551], ["Hf", 0.1437, 0.6186, 0.8097], ["O", 0.8504, 0.1591, 0.8965], ["Ho", 0.3707, 0.0332, 0.8034], ["Ho", 0.4651, 0.4128, 0.8106], ["O", 0.6361, 0.8114, 0.6574], ["Ho", 0.0137, 0.1779, 0.9318], ["O", 0.4787, 0.9967, 0.657], ["O", 0.2925, 0.8037, 0.7807], ["O", 0.508, 0.7195, 0.7531], ["O", 0.4782, 0.4836, 0.6543]]}, "structure_after_r2scan": {"lattice_angstrom": [[9.567, 5.524, 0.0], [-9.567, 5.524, 0.0], [0.0, 0.0, 45.568]], "sites_fractional": [["Ga", 0.9976, 0.5008, 0.6172], ["Ga", 0.1642, 0.8395, 0.6174], ["Ga", 0.994, 0.0024, 0.6176], ["Ga", 0.163, 0.3314, 0.6152], ["Ga", 0.3326, 0.6677, 0.6072], ["Ga", 0.3295, 0.168, 0.6167], ["Ga", 0.4973, 0.4987, 0.6149], ["Ga", 0.6615, 0.8313, 0.6178], ["Ga", 0.4944, 0.0034, 0.6172], ["Ga", 0.6663, 0.3392, 0.6163], ["Ga", 0.8295, 0.668, 0.6174], ["Ga", 0.8287, 0.1674, 0.6159], ["N", 0.1647, 0.6702, 0.6026], ["N", 0.3291, 0.0014, 0.6019], ["N", 0.1619, 0.1651, 0.6017], ["N", 0.3304, 0.4994, 0.6006], ["N", 0.4987, 0.8376, 0.602], ["N", 0.4973, 0.3329, 0.6016], ["N", 0.6638, 0.6671, 0.6021], ["N", 0.8265, 0.999, 0.6022], ["N", 0.6626, 0.1687, 0.6022], ["N", 0.8351, 0.5051, 0.6021], ["N", 0.9963, 0.835, 0.6029], ["N", 0.9972, 0.335, 0.602], ["Ga", 0.1638, 0.6673, 0.5584], ["Ga", 0.3328, 0.0005, 0.5593], ["Ga", 0.1658, 0.1654, 0.5592], ["Ga", 0.3331, 0.4978, 0.5576], ["Ga", 0.503, 0.8368, 0.5584], ["Ga", 0.4997, 0.3324, 0.559], ["Ga", 0.6672, 0.6672, 0.5593], ["Ga", 0.833, 0.0, 0.5595], ["Ga", 0.6663, 0.1673, 0.5594], ["Ga", 0.8333, 0.5009, 0.5593], ["Ga", 0.9991, 0.8337, 0.5598], ["Ga", 0.9992, 0.3334, 0.5592], ["N", 0.0, 0.5, 0.5447], ["N", 0.1667, 0.8333, 0.5447], ["N", 0.0, 0.0, 0.5447], ["N", 0.1667, 0.3333, 0.5447], ["N", 0.3333, 0.6667, 0.5447], ["N", 0.3333, 0.1667, 0.5447], ["N", 0.5, 0.5, 0.5447], ["N", 0.6667, 0.8333, 0.5447], ["N", 0.5, 0.0, 0.5447], ["N", 0.6667, 0.3333, 0.5447], ["N", 0.8333, 0.6667, 0.5447], ["N", 0.8333, 0.1667, 0.5447], ["Ga", 0.0, 0.5, 0.5017], ["Ga", 0.1667, 0.8333, 0.5017], ["Ga", 0.0, 0.0, 0.5017], ["Ga", 0.1667, 0.3333, 0.5017], ["Ga", 0.3333, 0.6667, 0.5017], ["Ga", 0.3333, 0.1667, 0.5017], ["Ga", 0.5, 0.5, 0.5017], ["Ga", 0.6667, 0.8333, 0.5017], ["Ga", 0.5, 0.0, 0.5017], ["Ga", 0.6667, 0.3333, 0.5017], ["Ga", 0.8333, 0.6667, 0.5017], ["Ga", 0.8333, 0.1667, 0.5017], ["N", 0.1667, 0.6667, 0.4877], ["N", 0.3333, 1.0, 0.4877], ["N", 0.1667, 0.1667, 0.4877], ["N", 0.3333, 0.5, 0.4877], ["N", 0.5, 0.8333, 0.4877], ["N", 0.5, 0.3333, 0.4877], ["N", 0.6667, 0.6667, 0.4877], ["N", 0.8333, 1.0, 0.4877], ["N", 0.6667, 0.1667, 0.4877], ["N", 0.8333, 0.5, 0.4877], ["N", 0.0, 0.8333, 0.4877], ["N", 1.0, 0.3333, 0.4877], ["Ga", 0.1667, 0.6667, 0.4447], ["Ga", 0.3333, 1.0, 0.4447], ["Ga", 0.1667, 0.1667, 0.4447], ["Ga", 0.3333, 0.5, 0.4447], ["Ga", 0.5, 0.8333, 0.4447], ["Ga", 0.5, 0.3333, 0.4447], ["Ga", 0.6667, 0.6667, 0.4447], ["Ga", 0.8333, 1.0, 0.4447], ["Ga", 0.6667, 0.1667, 0.4447], ["Ga", 0.8333, 0.5, 0.4447], ["Ga", 0.0, 0.8333, 0.4447], ["Ga", 1.0, 0.3333, 0.4447], ["N", 0.0, 0.5, 0.4307], ["N", 0.1667, 0.8333, 0.4307], ["N", 0.0, 0.0, 0.4307], ["N", 0.1667, 0.3333, 0.4307], ["N", 0.3333, 0.6667, 0.4307], ["N", 0.3333, 0.1667, 0.4307], ["N", 0.5, 0.5, 0.4307], ["N", 0.6667, 0.8333, 0.4307], ["N", 0.5, 0.0, 0.4307], ["N", 0.6667, 0.3333, 0.4307], ["N", 0.8333, 0.6667, 0.4307], ["N", 0.8333, 0.1667, 0.4307], ["Ga", 0.0, 0.5, 0.3877], ["Ga", 0.1667, 0.8333, 0.3877], ["Ga", 0.0, 0.0, 0.3877], ["Ga", 0.1667, 0.3333, 0.3877], ["Ga", 0.3333, 0.6667, 0.3877], ["Ga", 0.3333, 0.1667, 0.3877], ["Ga", 0.5, 0.5, 0.3877], ["Ga", 0.6667, 0.8333, 0.3877], ["Ga", 0.5, 0.0, 0.3877], ["Ga", 0.6667, 0.3333, 0.3877], ["Ga", 0.8333, 0.6667, 0.3877], ["Ga", 0.8333, 0.1667, 0.3877], ["N", 0.1667, 0.6667, 0.3737], ["N", 0.3333, 1.0, 0.3737], ["N", 0.1667, 0.1667, 0.3737], ["N", 0.3333, 0.5, 0.3737], ["N", 0.5, 0.8333, 0.3737], ["N", 0.5, 0.3333, 0.3737], ["N", 0.6667, 0.6667, 0.3737], ["N", 0.8333, 1.0, 0.3737], ["N", 0.6667, 0.1667, 0.3737], ["N", 0.8333, 0.5, 0.3737], ["N", 0.0, 0.8333, 0.3737], ["N", 1.0, 0.3333, 0.3737], ["H", 0.3333, 1.0, 0.3513], ["H", 0.1667, 0.1667, 0.3513], ["H", 0.3333, 0.5, 0.3513], ["H", 0.5, 0.8333, 0.3513], ["H", 0.6667, 0.6667, 0.3513], ["H", 0.6667, 0.1667, 0.3513], ["H", 0.8333, 0.5, 0.3513], ["H", 0.0, 0.8333, 0.3513], ["H", 1.0, 0.3333, 0.3513], ["Ga", 0.003, 0.4983, 0.9983], ["Ga", 0.1675, 0.8277, 0.998], ["Ga", 0.0054, 0.0012, 0.9995], ["Ga", 0.1721, 0.3332, 0.9993], ["Ga", 0.335, 0.6641, 0.9992], ["Ga", 0.3367, 0.167, 0.9994], ["Ga", 0.5033, 0.5015, 0.9989], ["Ga", 0.6738, 0.8337, 0.9985], ["Ga", 0.5013, 0.9974, 0.0084], ["Ga", 0.6689, 0.3322, 0.9983], ["Ga", 0.8358, 0.6643, 0.0006], ["Ga", 0.8383, 0.1648, 0.9995], ["N", 0.1693, 0.6647, 0.0137], ["N", 0.3332, 0.9974, 0.0139], ["N", 0.1712, 0.1662, 0.0142], ["N", 0.3365, 0.5, 0.0141], ["N", 0.5046, 0.8312, 0.0138], ["N", 0.5041, 0.3339, 0.0132], ["N", 0.6694, 0.6666, 0.014], ["N", 0.8367, 0.9988, 0.0141], ["N", 0.6699, 0.1659, 0.0139], ["N", 0.8355, 0.4964, 0.0137], ["N", 0.0049, 0.8331, 0.0134], ["N", 0.0036, 0.3326, 0.0134], ["Ga", 0.1665, 0.6662, 0.0563], ["Ga", 0.3306, 0.9996, 0.0574], ["Ga", 0.1668, 0.1668, 0.0566], ["Ga", 0.3335, 0.4994, 0.0565], ["Ga", 0.5006, 0.8304, 0.0574], ["Ga", 0.5008, 0.3341, 0.0562], ["Ga", 0.6668, 0.6663, 0.0565], ["Ga", 0.8338, 0.9996, 0.0566], ["Ga", 0.6695, 0.1692, 0.0575], ["Ga", 0.834, 0.4997, 0.0564], ["Ga", 0.0007, 0.8335, 0.0563], ["Ga", 0.0013, 0.3341, 0.0562], ["N", 0.0, 0.5, 0.071], ["N", 0.1667, 0.8333, 0.071], ["N", 0.0, 0.0, 0.071], ["N", 0.1667, 0.3333, 0.071], ["N", 0.3333, 0.6667, 0.071], ["N", 0.3333, 0.1667, 0.071], ["N", 0.5, 0.5, 0.071], ["N", 0.6667, 0.8333, 0.071], ["N", 0.5, 0.0, 0.071], ["N", 0.6667, 0.3333, 0.071], ["N", 0.8333, 0.6667, 0.071], ["N", 0.8333, 0.1667, 0.071], ["Ga", 0.0, 0.5, 0.114], ["Ga", 0.1667, 0.8333, 0.114], ["Ga", 0.0, 0.0, 0.114], ["Ga", 0.1667, 0.3333, 0.114], ["Ga", 0.3333, 0.6667, 0.114], ["Ga", 0.3333, 0.1667, 0.114], ["Ga", 0.5, 0.5, 0.114], ["Ga", 0.6667, 0.8333, 0.114], ["Ga", 0.5, 0.0, 0.114], ["Ga", 0.6667, 0.3333, 0.114], ["Ga", 0.8333, 0.6667, 0.114], ["Ga", 0.8333, 0.1667, 0.114], ["N", 0.1667, 0.6667, 0.128], ["N", 0.3333, 1.0, 0.128], ["N", 0.1667, 0.1667, 0.128], ["N", 0.3333, 0.5, 0.128], ["N", 0.5, 0.8333, 0.128], ["N", 0.5, 0.3333, 0.128], ["N", 0.6667, 0.6667, 0.128], ["N", 0.8333, 1.0, 0.128], ["N", 0.6667, 0.1667, 0.128], ["N", 0.8333, 0.5, 0.128], ["N", 0.0, 0.8333, 0.128], ["N", 1.0, 0.3333, 0.128], ["Ga", 0.1667, 0.6667, 0.171], ["Ga", 0.3333, 1.0, 0.171], ["Ga", 0.1667, 0.1667, 0.171], ["Ga", 0.3333, 0.5, 0.171], ["Ga", 0.5, 0.8333, 0.171], ["Ga", 0.5, 0.3333, 0.171], ["Ga", 0.6667, 0.6667, 0.171], ["Ga", 0.8333, 1.0, 0.171], ["Ga", 0.6667, 0.1667, 0.171], ["Ga", 0.8333, 0.5, 0.171], ["Ga", 0.0, 0.8333, 0.171], ["Ga", 1.0, 0.3333, 0.171], ["N", 0.0, 0.5, 0.185], ["N", 0.1667, 0.8333, 0.185], ["N", 0.0, 0.0, 0.185], ["N", 0.1667, 0.3333, 0.185], ["N", 0.3333, 0.6667, 0.185], ["N", 0.3333, 0.1667, 0.185], ["N", 0.5, 0.5, 0.185], ["N", 0.6667, 0.8333, 0.185], ["N", 0.5, 0.0, 0.185], ["N", 0.6667, 0.3333, 0.185], ["N", 0.8333, 0.6667, 0.185], ["N", 0.8333, 0.1667, 0.185], ["Ga", 0.0, 0.5, 0.228], ["Ga", 0.1667, 0.8333, 0.228], ["Ga", 0.0, 0.0, 0.228], ["Ga", 0.1667, 0.3333, 0.228], ["Ga", 0.3333, 0.6667, 0.228], ["Ga", 0.3333, 0.1667, 0.228], ["Ga", 0.5, 0.5, 0.228], ["Ga", 0.6667, 0.8333, 0.228], ["Ga", 0.5, 0.0, 0.228], ["Ga", 0.6667, 0.3333, 0.228], ["Ga", 0.8333, 0.6667, 0.228], ["Ga", 0.8333, 0.1667, 0.228], ["N", 0.1667, 0.6667, 0.242], ["N", 0.3333, 1.0, 0.242], ["N", 0.1667, 0.1667, 0.242], ["N", 0.3333, 0.5, 0.242], ["N", 0.5, 0.8333, 0.242], ["N", 0.5, 0.3333, 0.242], ["N", 0.6667, 0.6667, 0.242], ["N", 0.8333, 1.0, 0.242], ["N", 0.6667, 0.1667, 0.242], ["N", 0.8333, 0.5, 0.242], ["N", 0.0, 0.8333, 0.242], ["N", 1.0, 0.3333, 0.242], ["H", 0.3333, 1.0, 0.2644], ["H", 0.1667, 0.1667, 0.2644], ["H", 0.3333, 0.5, 0.2644], ["H", 0.5, 0.8333, 0.2644], ["H", 0.6667, 0.6667, 0.2644], ["H", 0.6667, 0.1667, 0.2644], ["H", 0.8333, 0.5, 0.2644], ["H", 0.0, 0.8333, 0.2644], ["H", 1.0, 0.3333, 0.2644], ["Ho", 0.2963, 0.9965, 0.9274], ["Ho", 0.5257, 0.2451, 0.8733], ["O", 0.6472, 0.0582, 0.7782], ["O", 0.0181, 0.5146, 0.6578], ["Ho", 0.5061, 0.6721, 0.9314], ["O", 0.3211, 0.1708, 0.6568], ["O", 0.4971, 0.2019, 0.7109], ["O", 0.3527, 0.6675, 0.8967], ["Ho", 0.8365, 0.5009, 0.9327], ["Ho", 0.3303, 0.3394, 0.6823], ["Ho", 0.1395, 0.3058, 0.8027], ["O", 0.4683, 0.2565, 0.7861], ["Ho", 0.5116, 0.7452, 0.8093], ["Hf", 0.007, 0.7195, 0.8708], ["Ho", 0.6279, 0.6383, 0.6855], ["O", 0.6668, 0.045, 0.7158], ["O", 0.7589, 0.3596, 0.7646], ["O", 0.9735, 0.5642, 0.8421], ["Ho", 0.7921, 0.9929, 0.6849], ["O", 0.1456, 0.0421, 0.7907], ["O", 0.22, 0.2963, 0.7586], ["O", 0.6789, 0.8276, 0.958], ["O", 0.0058, 0.5459, 0.8985], ["O", 0.1223, 0.4373, 0.8409], ["Ho", 0.3112, 0.5145, 0.748], ["O", 0.1986, 0.8201, 0.8943], ["O", 0.0182, 0.6642, 0.7904], ["O", 0.3202, 0.7408, 0.8294], ["O", 0.197, 0.5066, 0.7068], ["O", 0.4891, 0.0161, 0.9101], ["O", 0.3469, 0.161, 0.9593], ["O", 0.838, 0.7216, 0.8457], ["Ho", 0.3259, 0.0236, 0.6883], ["O", 0.9678, 0.9937, 0.6574], ["O", 0.7227, 0.3258, 0.8972], ["O", 0.0301, 0.6874, 0.7094], ["O", 0.8257, 0.1726, 0.6564], ["O", 0.9779, 0.0012, 0.9005], ["O", 0.3494, 0.6752, 0.9593], ["Ho", 0.7202, 0.7308, 0.7546], ["O", 0.8078, 0.2624, 0.8279], ["Ho", 0.8195, 0.2146, 0.747], ["Ho", 0.5814, 0.3669, 0.7453], ["Ho", 0.3099, 0.4843, 0.8686], ["O", 0.1788, 0.3074, 0.898], ["O", 0.3293, 0.1665, 0.8977], ["O", 0.4557, 0.4856, 0.7178], ["Ho", 0.1118, 0.8068, 0.7519], ["O", 0.1821, 0.323, 0.9593], ["O", 0.4965, 0.5049, 0.9587], ["Ho", 0.4068, 0.8771, 0.869], ["Ho", 0.8025, 0.4758, 0.804], ["O", 0.3236, 0.8508, 0.7136], ["O", 0.3638, 0.5224, 0.7972], ["Ho", 0.0623, 0.087, 0.7483], ["O", 0.1181, 0.4759, 0.7797], ["O", 0.1473, 0.9904, 0.7172], ["O", 0.7386, 0.8626, 0.7981], ["Ho", 0.1845, 0.6556, 0.9296], ["Ho", 0.4894, 0.9179, 0.7459], ["Hf", 0.6669, 0.6112, 0.8713], ["Ho", 0.8429, 0.5138, 0.6879], ["O", 0.4927, 0.4838, 0.8976], ["O", 0.68, 0.3176, 0.9582], ["O", 0.9623, 0.1604, 0.715], ["O", 0.9341, 0.1545, 0.7804], ["O", 0.7943, 0.8289, 0.7095], ["O", 0.8203, 0.6686, 0.6585], ["Ho", 0.3495, 0.3273, 0.9324], ["O", 0.0037, 0.0061, 0.9593], ["O", 0.8467, 0.6637, 0.9003], ["O", 0.0081, 0.5082, 0.958], ["O", 0.162, 0.8419, 0.6583], ["O", 0.1725, 0.3377, 0.6549], ["Ho", 0.1489, 0.1155, 0.868], ["O", 0.6644, 0.5471, 0.7825], ["O", 0.8386, 0.6606, 0.9606], ["O", 0.6232, 0.9397, 0.8435], ["Ho", 0.6479, 0.1828, 0.6815], ["O", 0.1048, 0.9099, 0.8485], ["Ho", 0.194, 0.6816, 0.686], ["O", 0.8359, 0.1585, 0.9595], ["Ho", 0.7964, 0.9767, 0.8746], ["O", 0.2865, 0.2936, 0.8386], ["O", 0.9379, 0.8463, 0.7622], ["O", 0.4308, 0.0646, 0.8472], ["Ho", 0.9195, 0.3621, 0.8687], ["O", 0.1886, 0.8257, 0.9579], ["Ho", 0.0169, 0.3335, 0.6842], ["Ho", 0.8535, 0.827, 0.9341], ["O", 0.839, 0.3349, 0.7064], ["O", 0.6832, 0.7781, 0.8978], ["Ho", 0.9858, 0.8488, 0.6856], ["O", 0.722, 0.5582, 0.7184], ["O", 0.6335, 0.4335, 0.8457], ["O", 0.9458, 0.07, 0.8381], ["O", 0.5247, 0.6157, 0.8445], ["Hf", 0.7704, 0.0746, 0.8107], ["Ho", 0.6886, 0.1635, 0.9292], ["Ho", 0.9487, 0.8869, 0.8116], ["O", 0.6876, 0.3624, 0.6559], ["Hf", 0.1357, 0.5959, 0.813], ["O", 0.8467, 0.1661, 0.8979], ["Ho", 0.3361, 0.054, 0.8039], ["Ho", 0.4802, 0.4248, 0.8119], ["O", 0.6397, 0.8144, 0.6578], ["Ho", 0.0081, 0.1773, 0.9324], ["O", 0.4816, 0.0098, 0.6571], ["O", 0.3165, 0.8967, 0.7738], ["O", 0.5056, 0.7371, 0.7578], ["O", 0.4802, 0.4906, 0.6547]]}, "definitions": "The barrier for holes is the channel's valence edge less the insulator's, and that for electrons is the insulator's conduction edge less the channel's. By our own rule, the glass's valence edge passes over one filled level for every 20 anions, which in oxides usually puts it 0.2 to 0.7 eV under the highest, and with nitrogen can put it further. Its conduction edge passes over up to as many empty levels that are spread over fewer than ten atoms.", "run_times": ["r²SCAN and HSE06 on the channel's crystal in our DFT code (4 atoms): 11 s on 16 vCPUs (Intel Xeon).", "melt, quench and vibrations of the glass with PET-MAD, 6 runs (97 atoms): 1,953 to 2,037 s each on 4 vCPUs (AMD EPYC).", "r²SCAN relaxation of the glass in our DFT code, 6 runs (97 atoms): 180 to 1,011 s each on 16 vCPUs (Intel Xeon).", "levels of the glass in our DFT code, once with HSE06 and twice with dielectric-dependent PBE0, 6 runs (97 atoms): 402 to 570 s each on 16 vCPUs (Intel Xeon).", "melt and quench of the insulator on the channel with PET-MAD, 10 runs (279 atoms): 588 to 1,548 s each on 16 vCPUs (AMD EPYC, Intel Xeon).", "r²SCAN relaxation of the stack in our DFT code, 10 runs (369 atoms): 468 to 1,016 s each on 16 vCPUs (Intel Xeon)."]}